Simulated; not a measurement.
{"material": "amorphous Hf₆₈Zr₁₇Al₁₀Si₅ oxide", "nominal_atomic_percent": {"Al": 3.39, "Hf": 23.05, "O": 66.1, "Si": 1.69, "Zr": 5.76}, "how_its_cells_were_made": "The learned potential PET-MAD-S 1.6 cooled 6 melts of about 100 atoms (starting temperature 4300 to 4500 K) at 94 to 99 K/ps, with its pressure corrected to DFT's, to 45% of their starting temperature, and then to 300 K in a few ps. VASP, in r²SCAN+rVV10 without spin, then relaxed each glass's atoms and volume at 0 K. Springs kept the hot anions from pairing. So fast a quench leaves more disorder than a real glass has, and the composition may really crystallise or unmix.", "cell": "Number 3 of 6. One cell's values scatter about the glass's.", "atoms_in_the_cell": {"Al": 4, "Hf": 23, "O": 66, "Si": 2, "Zr": 5}, "structure": {"method": "A learned potential's quench, last relaxed in r²SCAN+rVV10 by our DFT code.", "cubic_cell_side_angstrom": 10.579, "positions_angstrom": {"Al": [[6.4, 4.65, 3.07], [6.79, 6.42, 0.3], [9.51, 4.47, 10.41], [6.92, 0.3, 2.78]], "Hf": [[0.85, 1.0, 3.23], [4.81, 6.2, 5.68], [1.38, 4.49, 8.52], [2.9, 7.28, 0.13], [6.34, 2.29, 0.1], [8.13, 4.96, 7.1], [4.14, 10.4, 0.84], [6.39, 0.53, 7.53], [3.24, 8.84, 7.77], [0.62, 3.39, 5.56], [9.68, 2.09, 8.62], [1.86, 5.07, 2.98], [7.94, 10.11, 10.24], [5.03, 2.95, 6.09], [8.61, 1.42, 5.36], [9.53, 7.29, 9.65], [2.98, 8.14, 3.26], [2.14, 2.46, 0.43], [8.28, 8.3, 6.64], [4.27, 2.48, 2.76], [9.73, 8.85, 3.25], [0.54, 9.8, 6.95], [8.89, 2.48, 2.24]], "O": [[6.2, 6.04, 1.89], [7.94, 6.75, 8.33], [4.01, 8.68, 9.71], [9.9, 8.48, 7.97], [9.79, 0.76, 7.02], [9.9, 0.47, 9.83], [2.72, 6.27, 4.52], [7.49, 9.39, 8.35], [0.38, 3.23, 9.97], [0.33, 9.97, 2.1], [9.11, 3.38, 6.16], [9.7, 0.11, 4.08], [7.55, 9.26, 3.11], [2.91, 3.83, 1.76], [2.94, 6.48, 1.94], [2.48, 9.98, 4.11], [10.44, 4.95, 1.71], [7.56, 1.67, 3.65], [4.06, 1.52, 4.84], [6.13, 4.74, 6.83], [4.26, 7.02, 7.48], [0.01, 5.19, 4.14], [1.53, 9.62, 8.63], [0.24, 2.06, 1.64], [6.36, 6.0, 4.33], [4.8, 1.77, 7.62], [5.23, 0.57, 2.52], [8.82, 3.97, 8.68], [8.45, 5.9, 0.21], [9.15, 6.38, 6.09], [2.74, 10.47, 6.67], [0.87, 7.68, 3.5], [2.72, 5.92, 9.26], [0.99, 7.74, 10.34], [8.23, 4.37, 3.06], [6.09, 3.25, 1.93], [2.66, 1.28, 2.31], [1.76, 8.09, 6.5], [7.84, 0.82, 1.32], [2.95, 3.47, 9.38], [0.98, 5.16, 6.62], [2.35, 0.57, 10.45], [8.41, 3.18, 0.47], [5.08, 9.55, 7.52], [2.54, 9.04, 1.31], [10.57, 5.62, 9.41], [9.39, 8.83, 0.4], [6.85, 2.06, 6.2], [2.14, 3.57, 4.21], [7.59, 10.22, 5.97], [3.74, 4.44, 6.76], [5.4, 6.28, 9.79], [4.64, 7.92, 4.48], [5.91, 3.73, 9.51], [8.83, 6.95, 3.02], [9.97, 8.65, 5.39], [0.79, 2.77, 7.51], [6.97, 8.17, 10.5], [4.33, 1.97, 0.62], [7.63, 1.39, 9.0], [4.79, 8.57, 2.02], [1.4, 1.35, 5.25], [5.88, 0.14, 10.31], [5.09, 3.87, 4.13], [6.48, 7.48, 6.46], [10.07, 2.5, 4.03]], "Si": [[9.45, 5.46, 2.94], [2.83, 0.54, 5.22]], "Zr": [[0.59, 6.83, 5.47], [6.22, 7.69, 3.14], [5.97, 7.9, 8.55], [0.8, 9.76, 0.1], [4.46, 4.75, 8.69]]}}, "density": {"method": "The volume that VASP's r²SCAN+rVV10 gave after the learned potential's quench.", "known_error": "It was 4% from the measured density (root mean square) in 45 oxide glasses and dense films.", "g_per_cm3": 8.11}, "thermal_conductivity": {"method": "Calculated by the harmonic theory of Allen and Feldman, in r²SCAN+rVV10 without spin, by our plane-wave PAW DFT code. That relaxed the cell's atoms again at its volume, to 0.003 eV/Å, and found its force constants by perturbation theory, at 500 eV and Γ. They were interpolated to 4×4×4 wavevectors, with the long-ranged forces of the Born charges. A mode's diffusivity sums its couplings to the others by the heat flux, and we gave that sum's delta function a Gaussian's standard deviation of 1.2 meV, which is four spacings of the lower half of the modes. The modes have Bose–Einstein statistics, and the structure is frozen at every temperature. Anharmonicity, the long free paths of sound waves, any electrons' heat and a film's interfaces are left out.", "known_error": "It usually reads low, and it failed its check on films. For about 55 bulk oxide glasses at room temperature, it gave a median 0.8 of the measured value, and 0.65 to 1.1 for eight in ten. About a quarter of those were measured as diffusivities, which we multiplied by our own heat capacities. For 19 oxide and nitride films the median was 0.8 too, but that range was 0.5 to 1.6, and it predicted the changes between one laboratory's films no better than assuming none. In–Zn and In–Ga–Zn oxides read 0.45 to 0.75, and no oxide of Hf or Zr could be checked. Other temperatures are nearly unchecked, and the cold values can be much lower still, as Si₃N₄'s was at 100 K.", "cautions": ["Some of these results are doubtful; see the notes after them."], "at_300_k_w_per_m_k": 0.85, "along_x_y_and_z_at_300_k_w_per_m_k": [0.855, 0.884, 0.812], "by_temperature_w_per_m_k": {"100 K": 0.388, "150 K": 0.554, "200 K": 0.685, "250 K": 0.781, "300 K": 0.85, "400 K": 0.937, "500 K": 0.986, "600 K": 1.02}, "notes_on_the_results": {"cautions": ["In this cell, some interpolated modes away from Γ are imaginary, and are left out."]}}, "dielectric_response": {"method": "Perturbation theory in r²SCAN+rVV10 by our DFT code, on a shifted 2×2×2 mesh, with the ions' part from the harmonic modes at Γ. One soft mode can dominate that part in a cell.", "known_error": "These weren't themselves checked against measurements. In 356 oxide cells both constants were a median 2% above those of a method in VASP, whose static constant erred by about 25% against measured oxides. That one was 1.6 to 1.8 times too high for five of nine films with much La or Zr, and only 0.4 to 0.6 of the four highest measured constants, those of Nb₂O₅, SrTa₂O₆, LaLuO₃ and a bismuth borate.", "electronic_dielectric_constant": 4.26, "static_dielectric_constant": 17.8, "mean_born_charges_e": {"Al": 3.04, "Hf": 4.93, "O": -2.38, "Si": 3.46, "Zr": 4.98}}, "run_times": ["r²SCAN+rVV10 relaxation, perturbation theory with a field and Allen–Feldman sums in our DFT code (100 atoms): 546 s on 16 vCPUs (AMD EPYC)."]}